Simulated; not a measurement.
{"formula": "Y2Pd3Ga9", "space_group": "C2/c", "property": "electric field gradients and quadrupole couplings", "method": {"name": "r²SCAN", "program": "our DFT code", "known_error": "In our tests on 74 crystals, 83 quadrupole couplings of various elements lay typically 10% from the measured ones, and within 25% four times in five, though small ones can be far off."}, "notes": ["The gradients are for atoms at rest. Vzz is the tensor's principal value of largest size. A coupling is the size of eQVzz/h, for the isotope's tabulated quadrupole moment Q (Stone, IAEA, INDC(NDS)-0833, 2021). A site's number counts its element's sites in the structure's order."], "caution": "Some of these results are doubtful; see the notes after them.", "values": {"sites": {"Y": {"Vzz_1e21_V_per_m2": 0.48, "asymmetry": 0.57}, "Pd1": {"Vzz_1e21_V_per_m2": 1.64, "asymmetry": 0.77, "isotope": "105Pd", "quadrupole_coupling_size_MHz": 26.1, "highest_NQR_line_MHz": 7.17}, "Pd2": {"Vzz_1e21_V_per_m2": 1.95, "asymmetry": 0.42, "isotope": "105Pd", "quadrupole_coupling_size_MHz": 31.2, "highest_NQR_line_MHz": 9.07}, "Ga1": {"Vzz_1e21_V_per_m2": 2.51, "asymmetry": 0.41, "Vzz_axis": "at 87° to its shortest bond (to Pd)", "isotope": "69Ga", "quadrupole_coupling_size_MHz": 10.4, "highest_NQR_line_MHz": 5.33}, "Ga2": {"Vzz_1e21_V_per_m2": 3.96, "asymmetry": 0.12, "Vzz_axis": "at 58° to its shortest bond (to Pd)", "isotope": "69Ga", "quadrupole_coupling_size_MHz": 16.4, "highest_NQR_line_MHz": 8.2}, "Ga3": {"Vzz_1e21_V_per_m2": 3.28, "asymmetry": 0.54, "Vzz_axis": "at 90° to its shortest bond (to Pd)", "isotope": "69Ga", "quadrupole_coupling_size_MHz": 13.6, "highest_NQR_line_MHz": 7.11}, "Ga4": {"Vzz_1e21_V_per_m2": 8.23, "asymmetry": 0.08, "Vzz_axis": "at 69° to its shortest bond (to Pd)", "isotope": "69Ga", "quadrupole_coupling_size_MHz": 34.0, "highest_NQR_line_MHz": 17.0}, "Ga5": {"Vzz_1e21_V_per_m2": 3.76, "asymmetry": 0.08, "Vzz_axis": "at 55° to its shortest bond (to Pd)", "isotope": "69Ga", "quadrupole_coupling_size_MHz": 15.5, "highest_NQR_line_MHz": 7.78}}}, "structure": {"cell": {"a": 13.178, "b": 7.607, "c": 10.508, "beta": 114.52}, "sites": [["Y", "8f", 0.167, 0.0838, 0.2514], ["Pd", "4c", 0.25, 0.25, 0], ["Pd", "8f", 0.086, 0.2465, 0.5016], ["Ga", "4e", 0, 0.3773, 0.25], ["Ga", "8f", 0.0581, 0.0846, 0.9246], ["Ga", "8f", 0.1021, 0.3143, 0.7493], ["Ga", "8f", 0.1067, 0.4156, 0.0719], ["Ga", "8f", 0.2232, 0.4184, 0.4223]], "relaxed_in": "r²SCAN", "starting_structure": "a calculated one from the Alexandria database"}, "ground_state": {"method": "r²SCAN", "program": "our DFT code", "energy_above_hull_meV_per_atom": 21, "magnetic_order": "none"}, "notes_on_the_results": {"notes": ["By Löwdin's projections, Ga2's p orbital along the axis of Vzz holds 0.67 electrons, and the two across it 0.76 each on average; Ga4's p orbital along the axis of Vzz holds 0.56 electrons, and the two across it 0.77 each on average; Ga5's p orbital along the axis of Vzz holds 0.67 electrons, and the two across it 0.76 each on average. These counts move charge from anions to cations, so they compare only between sites with like neighbours, and to about 0.03 electron. In our tests such counts followed large changes of a gradient, but not always those of about 10%.", "The gradient at Pd1 and Pd2 is what is left of large parts that cancel. In our repeats of gradients over 0.3 × 10²¹ V/m² that passed our other checks, our DFT code's and VASP's sizes differed by over a quarter at 3 of 36 sites of Pd and 12 of 55 of Pt.", "At Y, Pd1 and Pd2, a coarser mesh of k-points may change the gradient by up to a quarter, or by 0.04 × 10²¹ V/m² where it is small."]}, "run_times": {"this_property": ["Our DFT code, r²SCAN single point with electric field gradients, 2 runs (28 atoms): 42 s (128 k-points) and 87 s (240 k-points) on 16 vCPUs (Intel Xeon).", "Our DFT code, r²SCAN single point (28 atoms, 200 k-points): 1.7 min on 16 vCPUs (Intel Xeon).", "Together these used 62 vCPU-minutes."]}}